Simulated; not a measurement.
{"fragment": "CHCHCHCHCHO", "formula": "C5H5O", "face": "Ni(111)", "about": "Part of a network of reactions for the thermal atomic layer deposition of Ni on itself. The slab was cut from the crystal at rev-vdW-DF2's lattice (a = 3.497 Å), and is 6.1 Å thick, with its lowest 50% of atoms held. It's a magnet in rev-vdW-DF2, with up to 0.7 μB on an atom, and the learned potentials that proposed its structures take no spin. In rev-vdW-DF2's tests of this slab with Cl, CO and an adatom, a finer k-mesh than the energies' moved an energy of adsorption by up to 0.01 eV (0.8%), a wider cell (where the site was the same) by 0.007 eV (0.4%), and more held layers by 0.01 eV (0.6%), where the percentages are of those energies' mean size. r²SCAN+rVV10 makes the clean slab a stronger magnet than rev-vdW-DF2 does (0.81 μB an atom against 0.65), and can stand apart on it: counted from CH₄ and H₂, it puts a C atom 0.48 eV higher, against at most 0.13 on the pure metals without spin.", "method": "Plane-wave PAW DFT. rev-vdW-DF2 made the structures and vibrations, from starts that learned potentials proposed, and r²SCAN+rVV10, optB88-vdW and RPBE are single points on those structures. optB88-vdW is close kin to rev-vdW-DF2, so their agreement shows little, and RPBE has no dispersion, so it binds large fragments too weakly. A star marks what is adsorbed. Each fragment is alone in its cell on a clean face, where a film that grows is crowded and rough. Energies are electronic, with no zero-point energy unless they say so. The slab is Ni64, with its lowest 32 atoms held, in a cell of 0.85 nm² by 22.5 Å, with a dipole correction. Its k-mesh is 2×2 shifted for structures and 3×3 shifted for energies, which are extrapolated from a Gaussian smearing of 0.2 eV. Each energy had a search for lower electronic states. rev-vdW-DF2's also tested for a magnet, and the other methods have spin only where it found one. Free molecules and solids were relaxed in rev-vdW-DF2 too, in cells and meshes of their own, and each method has one cutoff for them and the slab. Atoms count as bonded within 1.22 times the sum of their covalent radii plus 0.1 Å, and hollows of different stacking aren't told apart. Wavenumbers are with the slab held still, so by the reduced mass the stretch of a bond to one of its atoms is too low, by up to about half where that atom is much the lighter.", "search": "The learned potential PET-MAD relaxed 112 starts, which were made by docking it at random sites. It then tried 96 changes to the lowest. Another learned potential relaxed 144 more starts. DFT relaxed 5 of the proposed structures.", "known_errors": ["Against 9 binding energies of H, O and small molecules on Ru, Rh and Ir, derived from measurements, the mean absolute error was 0.33 eV (29% of the mean size) in rev-vdW-DF2, 0.49 (43%) in r²SCAN+rVV10, 0.33 (29%) in optB88-vdW and 0.29 (25%) in RPBE. In rev-vdW-DF2, all of them were too strong. RPBE's error is mostly that of NH₃ and two alkanes, which it binds too weakly or not at all. In rev-vdW-DF2, 7 differences between them of over 0.2 eV (0.61 on average) were 25% off, and 100% had the right sign. So rev-vdW-DF2 missed our pass mark (0.2 eV and 25%, with differences under 50% off and 85% right in sign). Trends between faces are barely tested. No measured case had a halogen, a precursor or a large ligand, or was on Mo or a compound.", "A random 75 early fragments were searched again, about three times as hard and from another seed. In rev-vdW-DF2 that found a state over 0.1 eV lower (3% of a mean formation energy) in 6 of them, by at most 0.8 eV. The larger ones among them had had about 50 to 65 starts on PET-MAD, where later ones have 112."], "first_starts_that_became_something_else_on_PET-MAD": {"CHCCHCHCHO* + H*": 1}, "formation_energy_eV": {"reaction": "5 CH4(g) + H2O(g) → CHCHCHCHCHO* + 8.5 H2(g)", "rev-vdW-DF2": 4.95, "r²SCAN+rVV10": 5.34, "optB88-vdW": 5.0, "RPBE": 7.4, "range": "2.45 eV, 43% of their mean size (0.39 eV without RPBE)", "signs": "agree"}, "in_rev-vdW-DF2": {"bonded": "C to 3 Ni; C to 1 Ni (×4); O to 2 Ni", "bonds_to_the_slab_Å": {"C1–Ni(s)": [1.93, 1.97, 2.04], "C3–Ni(s)": [2.12], "C5–Ni(s)": [1.98], "C7–Ni(s)": [2.07], "C9–Ni(s)": [2.05], "O11–Ni(s)": [2.01, 2.06]}, "own_bonds_Å": {"C1–C3": 1.44, "C3–C5": 1.46, "C5–C7": 1.47, "C7–C9": 1.43, "C9–O11": 1.34}, "bader_charge_e": -0.96, "bader_charges_e": {"C1": -0.41, "C3": -0.08, "C5": -0.09, "C7": -0.11, "C9": 0.51, "O11": -1.05}, "work_function_eV": {"clean": 5.33, "with_it": 4.41}, "d_band_centre_of_the_bonded_atoms_when_clean_eV": -1.46, "moment_of_the_cell_μB": {"clean": 41.45, "with_it": 39.61}, "largest_move_of_a_slab_atom_Å": 0.13, "wavenumbers_cm-1": "114 151 193 244 293 317 335 359 425 462 486 575 659 693 763 789 826 877 910 965 1052 1105 1152 1216 1264 1314 1357 1393 2751 2980 2982 3008 3013", "poses_and_their_eV_above_it_on_the_structures_mesh": [["C to 3 Ni; C to 1 Ni (×4); O to 2 Ni", 0.0], ["C to 3 Ni (×2); C to 1 Ni (×2); O to 1 Ni", 0.13], ["C to 3 Ni (×3); C to 1 Ni (×2); H to 1 Ni (×2); O to 1 Ni", 0.14], ["C to 3 Ni; C to 1 Ni (×3); C to 2 Ni; H to 1 Ni; O to 1 Ni", 0.17], ["C to 3 Ni; C to 1 Ni (×4); O to 2 Ni", 0.18]], "structure_Å": "C1 0.00 0.00 1.41; H2 0.88 0.34 2.01; C3 -0.79 -1.06 1.98; H4 -0.32 -1.77 2.68; C5 -2.25 -1.02 1.98; H6 -2.77 -1.83 2.52; C7 -2.89 0.30 1.98; H8 -2.29 1.13 2.37; C9 -4.29 0.57 1.96; H10 -4.64 1.50 2.43; O11 -5.26 -0.32 1.68; Ni(s) 0.08 -1.47 0.10; Ni(s) -1.07 0.84 0.04; Ni(s) 1.35 0.72 0.06; Ni(s) -2.37 -1.45 0.05; Ni(s) -3.52 0.79 0.07; Ni(s) -4.86 -1.46 0.08; Ni(s) -6.08 0.68 0.08"}, "run_times": ["a search for a fragment's poses with the learned potential PET-MAD (75 atoms): 568 s on 16 vCPUs (AMD EPYC).", "relaxations with a learned potential, and not DFT (75 atoms): 26 s on one shared H100.", "rev-vdW-DF2 relaxation of a slab, 6 runs (64 to 75 atoms): 78 to 558 s each on 16 vCPUs (AMD EPYC, Intel Xeon).", "rev-vdW-DF2 single point on a slab, with a search for lower electronic states, 3 runs (64 to 75 atoms): 125 to 168 s each on 16 vCPUs (AMD EPYC, Intel Xeon).", "r²SCAN+rVV10 single point on a slab, with a search for lower electronic states, 2 runs (64 to 75 atoms): 394 to 550 s each on 16 vCPUs (AMD EPYC, Intel Xeon).", "optB88-vdW single point on a slab, with a search for lower electronic states, 2 runs (64 to 75 atoms): 146 to 158 s each on 16 vCPUs (AMD EPYC).", "RPBE single point on a slab, with a search for lower electronic states, 2 runs (64 to 75 atoms): 147 to 316 s each on 16 vCPUs (AMD EPYC, Intel Xeon).", "rev-vdW-DF2 force constants of an adsorbate by finite differences in the DFT code, 2 runs (75 atoms): 756 to 2,115 s each on 16 vCPUs (Intel Xeon)."]}